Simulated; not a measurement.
{"material": "Au(001) on NiSi(111) (MnP structure)", "family": "metal films on silicides and a germanide", "design": {"metal": "Au(001)", "substrate": "NiSi(111)"}, "interface": "Au(001) on NiSi(111) (MnP structure)", "metal_structure": "fcc", "model": "A clean film on a clean face, at 0 K. It is strained to a common cell with at least six of its atoms to a layer, and never to a smaller one or a multiple of that, even where the two lattices match, so it usually meets the face at many different sites. The work of adhesion is the work to part them, or twice the metal's surface energy if that is less. The contact angle follows from it by the Young–Dupré equation.", "method": "r²SCAN+rVV10 with PAW at 450 eV, in the DFT code. The learned potential PET-MAD searched for the face's reconstruction and the film's placing, and DFT relaxed the lowest that it found, with the ceramic's lower half held and the film's outer layers rigid. There is no dipole correction. Each material's crystal and surface energy, and an insulator's band edges, were calculated once beforehand, and aren't among this design's timed runs.", "check_against_measurements": {"summary": "No measurement of wetting was found for these crystals, so the values are unchecked. On insulating oxides and halides, the same method's changes were 0.73 J/m² off, against 0.84 for predicting none.", "properties": {}}, "work_of_adhesion_J_per_m2": 2.54, "work_to_part_J_per_m2": 2.54, "work_to_part_before_sides_relax_J_per_m2": 2.77, "work_to_part_by_PET_MAD_J_per_m2": 2.03, "given_back_as_sides_relax_J_per_m2": {"film": 0.17, "ceramic": 0.07}, "contact_angle_degrees": 35, "metal_surface_energy_J_per_m2": 1.39, "ceramic_surface_energy_mean_of_both_faces_J_per_m2": 2.08, "first_layer_above_highest_ceramic_atom_angstrom": 1.64, "first_layer_to_nearest_ceramic_atom": {"Au–Ni": {"least_angstrom": 2.41, "mean_angstrom": 2.67, "film_atoms": 9, "film_atoms_near_the_least": 6, "near_means_within_angstrom": 0.35}, "Au–Si": {"least_angstrom": 2.42, "mean_angstrom": 2.66, "film_atoms": 9, "film_atoms_near_the_least": 7, "near_means_within_angstrom": 0.35}}, "in_the_top_angstrom_of_a_cell_of_the_bare_face": "3 Ni and 4 Si", "area_angstrom2": 75.8, "film_principal_strains": [0.0203, -0.0182], "angle_as_laid_between_film_shortest_in_plane_bond_and_face_shortest_repeat_degrees": 44.6, "k_mesh": [4, 2, 1], "crystals": ["NiSi is indexed in Pnma, with a = 5.106 Å, b = 3.337 Å, c = 5.549 Å, as DFT relaxed it. It started from the Crystallography Open Database's entry 2300558, which PET-MAD relaxed first."], "structure_relaxed_by_PET_MAD": {"cell_angstrom": [[-1.825, 6.212, 0.0], [-10.375, -6.212, 0.0], [0.0, 0.0, 27.953]], "elements": ["Ni", "Ni", "Si", "Si", "Ni", "Ni", "Si", "Si", "Si", "Si", "Ni", "Ni", "Si", "Si", "Ni", "Ni", "Ni", "Ni", "Si", "Si", "Ni", "Ni", "Si", "Si", "Si", "Si", "Ni", "Ni", "Si", "Si", "Ni", "Ni", "Ni", "Ni", "Si", "Si", "Ni", "Ni", "Si", "Si", "Si", "Si", "Ni", "Ni", "Si", "Si", "Ni", "Ni", "Ni", "Ni", "Si", "Si", "Ni", "Ni", "Si", "Si", "Si", "Si", "Ni", "Ni", "Si", "Si", "Ni", "Ni", "Au", "Au", "Au", "Au", "Au", "Au", "Au", "Au", "Au", "Au", "Au", "Au", "Au", "Au", "Au", "Au", "Au", "Au", "Au", "Au", "Au", "Au", "Au", "Au", "Au", "Au", "Au", "Au", "Au", "Au", "Au", "Au", "Au", "Au", "Au", "Au"], "positions_angstrom": [[-3.562, 3.434, 5.5], [-7.837, -2.779, 5.5], [-5.725, 2.966, 5.784], [-9.999, -3.246, 5.784], [-5.587, -1.669, 6.157], [-11.687, -1.669, 6.157], [-4.024, -0.013, 6.136], [-10.124, -0.013, 6.136], [-1.659, -0.665, 6.048], [-7.759, -0.665, 6.048], [-6.199, 0.843, 6.418], [-10.474, -5.369, 6.418], [-1.908, 2.265, 6.472], [-8.008, 2.265, 6.472], [-4.117, 1.948, 7.347], [-8.392, -4.264, 7.347], [-3.238, -1.781, 7.529], [-9.338, -1.781, 7.529], [-11.575, -2.106, 8.31], [-5.475, -2.106, 8.31], [-1.101, -0.59, 8.47], [-7.201, -0.59, 8.47], [-5.799, 1.17, 8.656], [-10.074, -5.042, 8.656], [-3.348, 0.187, 8.691], [-9.448, 0.187, 8.691], [-1.939, 1.95, 8.837], [-8.039, 1.95, 8.837], [-3.658, 3.48, 9.061], [-7.932, -2.732, 9.061], [-5.898, 3.158, 9.784], [-10.173, -3.054, 9.784], [-5.054, -0.579, 10.073], [-11.158, -0.573, 10.066], [-3.019, 5.336, 10.788], [-7.272, -0.895, 10.797], [-2.918, 0.652, 10.998], [-8.987, 0.648, 10.962], [-1.506, 2.426, 11.15], [-7.592, 2.408, 11.157], [-5.156, 1.422, 11.173], [-9.423, -4.79, 11.173], [-3.747, 3.176, 11.362], [-8.015, -3.042, 11.353], [-3.653, -1.526, 11.552], [-9.746, -1.517, 11.528], [-1.64, 4.384, 12.369], [-5.911, -1.866, 12.412], [-0.745, 0.694, 12.497], [-6.818, 0.648, 12.525], [-2.938, 0.316, 13.326], [-9.059, 0.419, 13.279], [-4.714, 1.772, 13.411], [-9.038, -4.369, 13.422], [-3.244, 3.365, 13.772], [-7.486, -2.847, 13.764], [-0.846, 2.614, 13.804], [-6.916, 2.558, 13.837], [-3.602, -1.897, 13.76], [-9.716, -1.885, 13.717], [-5.33, -0.322, 14.128], [-11.34, -0.277, 14.026], [-3.09, 5.459, 14.38], [-7.582, -0.75, 14.45], [-8.245, 1.425, 15.78], [-6.059, -0.75, 16.428], [-6.077, 3.228, 16.134], [-10.232, -0.702, 16.189], [-8.393, -2.782, 16.09], [-12.417, -2.809, 16.007], [-12.317, 1.264, 15.926], [-14.416, -4.926, 15.962], [-14.607, -0.911, 16.501], [-8.222, 3.296, 18.256], [-6.238, 1.319, 18.309], [-4.255, -0.81, 18.478], [-10.269, 1.302, 18.213], [-8.305, -0.768, 18.289], [-12.329, -0.805, 18.267], [-10.402, -2.888, 18.224], [-14.443, -2.988, 18.325], [-12.432, -4.918, 18.218], [-8.237, 1.258, 20.403], [-6.273, -0.813, 20.403], [-6.134, 3.329, 20.403], [-10.34, -0.813, 20.403], [-8.376, -2.884, 20.403], [-12.442, -2.884, 20.403], [-12.304, 1.258, 20.403], [-14.545, -4.954, 20.403], [-14.406, -0.813, 20.403], [-8.168, 3.329, 22.453], [-6.204, 1.258, 22.453], [-4.24, -0.813, 22.453], [-10.27, 1.258, 22.453], [-8.306, -0.813, 22.453], [-12.373, -0.813, 22.453], [-10.409, -2.884, 22.453], [-14.476, -2.884, 22.453], [-12.512, -4.954, 22.453]]}, "structure_relaxed_by_DFT": {"cell_angstrom": [[-1.825, 6.212, 0.0], [-10.375, -6.212, 0.0], [0.0, 0.0, 27.953]], "elements": ["Ni", "Ni", "Si", "Si", "Ni", "Ni", "Si", "Si", "Si", "Si", "Ni", "Ni", "Si", "Si", "Ni", "Ni", "Ni", "Ni", "Si", "Si", "Ni", "Ni", "Si", "Si", "Si", "Si", "Ni", "Ni", "Si", "Si", "Ni", "Ni", "Ni", "Ni", "Si", "Si", "Ni", "Ni", "Si", "Si", "Si", "Si", "Ni", "Ni", "Si", "Si", "Ni", "Ni", "Ni", "Ni", "Si", "Si", "Ni", "Ni", "Si", "Si", "Si", "Si", "Ni", "Ni", "Si", "Si", "Ni", "Ni", "Au", "Au", "Au", "Au", "Au", "Au", "Au", "Au", "Au", "Au", "Au", "Au", "Au", "Au", "Au", "Au", "Au", "Au", "Au", "Au", "Au", "Au", "Au", "Au", "Au", "Au", "Au", "Au", "Au", "Au", "Au", "Au", "Au", "Au", "Au", "Au"], "positions_angstrom": [[-3.562, 3.434, 5.5], [-7.837, -2.779, 5.5], [-5.725, 2.966, 5.784], [-9.999, -3.246, 5.784], [-5.587, -1.669, 6.157], [-11.687, -1.669, 6.157], [-4.024, -0.013, 6.136], [-10.124, -0.013, 6.136], [-1.659, -0.665, 6.048], [-7.759, -0.665, 6.048], [-6.199, 0.843, 6.418], [-10.474, -5.369, 6.418], [-1.908, 2.265, 6.472], [-8.008, 2.265, 6.472], [-4.117, 1.948, 7.347], [-8.392, -4.264, 7.347], [-3.238, -1.781, 7.529], [-9.338, -1.781, 7.529], [-11.575, -2.106, 8.31], [-5.475, -2.106, 8.31], [-1.101, -0.59, 8.47], [-7.201, -0.59, 8.47], [-5.799, 1.17, 8.656], [-10.074, -5.042, 8.656], [-3.348, 0.187, 8.691], [-9.448, 0.187, 8.691], [-1.939, 1.95, 8.837], [-8.039, 1.95, 8.837], [-3.658, 3.48, 9.061], [-7.932, -2.732, 9.061], [-5.898, 3.158, 9.784], [-10.173, -3.054, 9.784], [-5.042, -0.59, 10.062], [-11.151, -0.582, 10.054], [-3.02, 5.324, 10.786], [-7.273, -0.894, 10.79], [-2.927, 0.638, 11.01], [-8.989, 0.645, 10.967], [-1.508, 2.418, 11.142], [-7.593, 2.413, 11.15], [-5.164, 1.408, 11.163], [-9.43, -4.796, 11.153], [-3.753, 3.163, 11.353], [-8.024, -3.045, 11.339], [-3.654, -1.537, 11.559], [-9.741, -1.522, 11.515], [-1.628, 4.368, 12.355], [-5.902, -1.855, 12.381], [-0.754, 0.683, 12.467], [-6.831, 0.65, 12.517], [-2.94, 0.316, 13.348], [-9.057, 0.41, 13.285], [-4.726, 1.781, 13.39], [-9.04, -4.376, 13.383], [-3.25, 3.373, 13.733], [-7.495, -2.845, 13.713], [-0.834, 2.587, 13.785], [-6.961, 2.548, 13.841], [-3.604, -1.908, 13.758], [-9.705, -1.907, 13.693], [-5.329, -0.317, 14.078], [-11.32, -0.272, 13.978], [-3.06, 5.457, 14.353], [-7.588, -0.752, 14.451], [-8.263, 1.322, 15.92], [-5.974, -0.791, 16.365], [-6.067, 3.141, 16.082], [-10.279, -0.747, 16.161], [-8.398, -2.82, 16.032], [-12.375, -2.786, 15.965], [-12.29, 1.27, 15.908], [-14.324, -4.927, 15.886], [-14.605, -0.959, 16.453], [-8.207, 3.292, 18.168], [-6.227, 1.288, 18.219], [-4.227, -0.81, 18.403], [-10.254, 1.29, 18.15], [-8.283, -0.784, 18.193], [-12.338, -0.82, 18.196], [-10.388, -2.895, 18.164], [-14.456, -3.035, 18.226], [-12.416, -4.917, 18.103], [-8.231, 1.252, 20.261], [-6.267, -0.819, 20.261], [-6.128, 3.323, 20.261], [-10.334, -0.819, 20.261], [-8.37, -2.89, 20.261], [-12.436, -2.89, 20.261], [-12.298, 1.252, 20.261], [-14.539, -4.96, 20.261], [-14.4, -0.819, 20.261], [-8.162, 3.323, 22.311], [-6.198, 1.252, 22.311], [-4.234, -0.819, 22.311], [-10.264, 1.252, 22.311], [-8.3, -0.819, 22.311], [-12.367, -0.819, 22.311], [-10.403, -2.889, 22.311], [-14.47, -2.889, 22.311], [-12.506, -4.96, 22.311]]}, "run_times": ["search of a film's placings with PET-MAD (100 atoms): 78 s on 16 vCPUs (AMD EPYC).", "r²SCAN+rVV10 relaxation of a slab, 5 runs (36 to 100 atoms): 36 to 265 s each on 16 vCPUs (AMD EPYC, Intel Xeon)."]}